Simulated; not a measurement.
{"formula": "In2Te3", "space_group": "Imm2", "property": "phonon spectrum", "method": {"name": "harmonic phonons by finite displacements in r²SCAN+rVV10", "program": "The DFT code for the forces and phonopy 4.13 for the dynamical matrices, with our own scripts for the force constants, their interpolation and the sums", "known_error": "In our tests of r²SCAN on insulators without moments, the highest optical frequency at Γ, without any longitudinal shift, was typically 1.3% from the measured one (91 crystals) and the entropy at 298 K 1.2% (62), with nine in ten within about 6 and 4%, but one soft polar mode was 30% too low. Those tests had phonopy's usual interpolation, and not this one, which hasn't been tested against measurement. It's least sure for the softest sound waves, which it can make too stiff or too soft, and so for the displacements, above all in layers, chains or molecules."}, "notes": ["The force constants are from frozen waves at 5 distinct wavevectors, on a superlattice that is at least 8 Å across.", "The LO–TO splitting is from Born charges and ε∞ found by perturbation theory with r²SCAN.", "The optical frequencies at Γ are without the shift of the longitudinal modes.", "On a superlattice under 10 Å across the displacements may be off by 5% or more, since it has few of the long waves on which they rest.", "The sums over the modes are given whether or not the crystal survives to each temperature, and leave out anharmonicity and thermal expansion.", "An instability between the calculated wavevectors could be missed, as could a weak one to a uniform strain.", "The Debye temperature is that of a Debye spectrum with the same mean frequency, and can lie far from the usual one, which rests on the sound waves.", "Wavevectors q are in the reciprocal axes of the conventional cell. After ≡ comes the shortest equivalent one.", "The values leave out spin–orbit coupling.", "The remaining notes are on the crystal's structure and ground state.", "Without spin–orbit coupling, a narrow gap in r²SCAN+rVV10 of a compound of Sb, Te, Hg or Tl can be too wide as well as too narrow."], "caution": "The crystal's structure or ground state is in some doubt; see the notes after the results.", "values": {"has_imaginary_modes": false, "highest_frequency_cm-1": 197, "optical_frequencies_at_gamma_cm-1": [27, 46, 64, 73, 101, 131, 138, 141, 161, 162, 183, 186], "highest_longitudinal_frequency_at_gamma_cm-1": 197, "frequencies_at_zone_boundary_cm-1": {"q = (0, 1/2, 1/2)": [19, 32, 33, 35, 36, 54, 67, 112, 125, 139, 140, 165, 169, 185, 193], "q = (0, 0, 1) ≡ (0, 1, 0)": [20, 24, 32, 42, 46, 54, 61, 101, 130, 139, 141, 159, 172, 193, 194], "q = (1/2, 0, 1/2)": [29, 37, 47, 56, 65, 65, 74, 123, 125, 147, 148, 159, 163, 180, 185], "q = (1/2, 1/2, 0)": [40, 46, 50, 54, 57, 64, 67, 120, 126, 148, 148, 163, 165, 178, 187]}, "dispersion_cm-1": {"(ζ, 0, 0)": {"ζ = 0": [0, 0, 0, 29, 46, 64, 73, 101, 131, 141, 161, 162, 162, 183, 186], "ζ = 1/4*": [22, 32, 44, 46, 56, 65, 71, 104, 128, 145, 155, 160, 167, 179, 186], "ζ = 1/2*": [37, 47, 48, 55, 59, 60, 71, 121, 125, 148, 148, 162, 166, 178, 187], "ζ = 3/4*": [27, 41, 42, 49, 50, 58, 68, 108, 127, 145, 149, 160, 166, 186, 190], "ζ = 1": [20, 24, 32, 42, 46, 54, 61, 101, 130, 139, 141, 159, 172, 193, 194]}, "(0, ζ, 0)": {"ζ = 0": [0, 0, 0, 27, 46, 64, 73, 101, 131, 138, 141, 162, 166, 186, 197], "ζ = 1/4*": [7, 12, 17, 26, 46, 62, 71, 101, 131, 138, 141, 162, 167, 187, 197], "ζ = 1/2*": [14, 23, 25, 32, 44, 60, 65, 101, 130, 139, 141, 161, 169, 189, 196], "ζ = 3/4*": [19, 24, 30, 42, 42, 58, 60, 101, 130, 139, 141, 159, 171, 191, 195], "ζ = 1": [20, 24, 32, 42, 46, 54, 61, 101, 130, 139, 141, 159, 172, 193, 194]}, "(0, 0, ζ)": {"ζ = 0": [0, 0, 0, 27, 46, 64, 74, 101, 131, 138, 141, 161, 174, 183, 192], "ζ = 1/4*": [18, 22, 26, 29, 43, 57, 68, 107, 128, 139, 140, 163, 173, 182, 192], "ζ = 1/2*": [20, 31, 33, 36, 36, 47, 70, 117, 122, 139, 140, 164, 171, 184, 193], "ζ = 3/4*": [22, 23, 27, 40, 42, 46, 71, 110, 126, 139, 140, 161, 171, 189, 194], "ζ = 1": [20, 24, 32, 42, 46, 54, 61, 101, 130, 139, 141, 159, 172, 193, 194]}}, "density_of_states": {"bin_width_cm-1": 10, "percent_of_modes": [0, 1, 6, 10, 10, 8, 9, 4, 0, 0, 2, 3, 7, 1, 12, 2, 12, 2, 10, 2]}, "mean_frequency_cm-1": 104, "mean_frequency_by_element_cm-1": {"In": 114, "Te": 97}, "debye_temperature_of_the_mean_frequency_K": 200, "widest_gap_cm-1": 25, "branch_groups": [{"branches": 7, "range_cm-1": [0, 76], "kinetic_energy_percent": {"Te": 63, "In": 37}}, {"branches": 2, "range_cm-1": [101, 131], "kinetic_energy_percent": {"Te": 93}}, {"branches": 6, "range_cm-1": [138, 197], "kinetic_energy_percent": {"In": 54, "Te": 46}}], "zero_point_energy_meV_per_atom": 19.3, "vibrational_free_energy_meV_per_atom": {"50 K": 17, "100 K": 8, "200 K": -24, "298 K": -67, "600 K": -245, "1000 K": -541}, "vibrational_entropy_J_per_K_mol_atoms": {"50 K": 10.7, "100 K": 22.4, "200 K": 37.8, "298 K": 47.3, "600 K": 64.5, "1000 K": 77.2}, "isochoric_heat_capacity_J_per_K_mol_atoms": {"50 K": 13.3, "100 K": 20.1, "200 K": 23.5, "298 K": 24.3, "600 K": 24.8, "1000 K": 24.9}, "isochoric_specific_heat_at_298_K_J_per_g_K": 0.198, "mean_on_site_force_constant_N_per_m": {"In": 113, "Te": 93}, "rms_displacement_along_one_axis_at_298_K_Å": {"In": 0.141, "Te": 0.144}, "rms_displacement_along_one_axis_at_0_K_Å": {"In": 0.045, "Te": 0.045}, "rms_displacement_by_axis_at_298_K_Å": {"In": {"a": 0.143, "b": 0.135, "c": 0.145}, "Te": {"a": 0.161, "b": 0.133, "c": 0.135}}}, "measured": ["Measured on In2Te3 (F-43m): Debye temperature 159 K (from elastic constants, from sound velocity).", "Measured on In2Te3 (α, F-43m): Debye temperature 159 K (polycrystal, from elastic constants, sound velocities).", "Measured: heat capacity 124.7 J/(mol K) (orthorhombic ordered metal-deficient zinc blende, powder, 298.15 K, Tian-Calvet and relaxation calorimetry).", "Measured: heat capacity 124.7 J/(mol K), or 24.94 J/(K·mol of atoms) (orthorhombic ordered metal-deficient zinc blende, powder, 298.15 K, Tian-Calvet and relaxation calorimetry).", "Measured on In2Te3 (F-43m): standard entropy 238.6 J/(mol K), or 47.72 J/(K·mol of atoms) (298 K).", "Measured on In2Te3 (F-43m): standard entropy 238.6 J/(mol K) (298 K).", "Measured on In2Te3 (F-43m): standard entropy 234.3 J/(mol K) (298.15 K)."], "structure": {"cell": {"a": 4.377, "b": 13.178, "c": 6.247}, "sites": [["In", "4d", 0, 0.16, 0], ["Te", "2a", 0, 0, 0.2784], ["Te", "4d", 0, 0.3502, 0.2085]], "relaxed_in": "r²SCAN+rVV10", "starting_structure": "a calculated one from the Materials Project"}, "ground_state": {"method": "r²SCAN+rVV10", "program": "dft", "energy_above_hull_meV_per_atom": 9, "magnetic_order": "none"}, "notes_on_the_results": {"notes": ["For the interpolation, each force constant, apart from the dipoles' part, which is summed by Ewald's method, is shared among its pair's periodic images, with weights that fall as the seventh power of their distance, and the shares are then adjusted to meet Born and Huang's conditions of rotational invariance and zero stress. That leaves the modes at the superlattice's own wavevectors as they were calculated.", "The zone's boundary is listed only where a wave doubles the cell. The softest mode there has 89% of its kinetic energy on Te and 11% on In, and moves the atoms mostly along a. Te moves furthest.", "The dispersion's lines are in the reciprocal axes of the conventional cell, and run from Γ up to the wave that doubles the primitive cell. A point with * is interpolated, which is least sure for the lowest branches, and can make a real mode imaginary, or an imaginary one real. At ζ = 0 the longitudinal modes have their shift for that direction. On a superlattice under 10 Å across, a low mode with * can be off by half or more, as one was in our test of HfVGe.", "The remaining notes are on the crystal's structure and ground state.", "The crystal lies 9 meV per atom above another structure of this formula, one from our own calculations in space group Cc."]}, "run_times": {"this_property": ["r²SCAN+rVV10 single point (5 atoms, 384 k-points): 33 s on 4 vCPUs (AMD EPYC).", "r²SCAN+rVV10 single point, 41 runs: from 13 s (5 atoms, 384 k-points) to 53 s (10 atoms, 192 k-points) on 16 vCPUs, summing to 19 min.", "r²SCAN DFPT permittivity and Born charges with their ground state (5 atoms, 192 k-points, further k-points of its own for the field's response): 52 s on 16 vCPUs (AMD EPYC).", "phonopy, phonon spectrum and thermal properties from given force constants (5 atoms): 2 s on 4 vCPUs (AMD EPYC).", "phonopy, phonon spectrum and thermal properties from given force constants (5 atoms): 6 s on 1 vCPU (Intel Xeon).", "phonopy, phonon density of states from given force constants (5 atoms): 2 s on 1 vCPU (Intel Xeon).", "phonopy, phonon dispersion from given force constants (5 atoms): 1 s on 1 vCPU (Intel Xeon).", "Together these used 5.3 vCPU-hours."]}}